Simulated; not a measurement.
{"formula": "K2LiRuF6", "space_group": "I4/mmm", "property": "effective masses", "method": {"name": "r²SCAN without spin–orbit coupling or phonons, as the bare bands' conductivity masses, averaged over each edge's carriers at 300 K", "program": "The DFT code and BoltzTraP2 26.3.1"}, "notes": ["A carrier's mass is the harmonic mean over directions.", "The distance to the next band is the least at one k-point, among the states within 0.1 eV of the edge.", "The masses are averaged over magnetic domains.", "The moments are held in their order, which a real crystal may have lost at 300 K. Another order, even of nearly the same energy, can halve or double a heavy mass.", "Values are capped at 50 mₑ. A heavier mass is only rough, and the interpolation's noise can make it far too light.", "The remaining notes are on the crystal's structure and ground state.", "r²SCAN can choose the wrong magnetic order, or give one to a crystal that really has none."], "caution": "Some of these results are doubtful; see the notes after them.", "structure": {"cell": {"a": 5.657, "c": 8.152}, "sites": [["K", "4d", 0, 0.5, 0.25], ["Li", "2a", 0, 0, 0], ["Ru", "2b", 0, 0, 0.5], ["F", "4e", 0, 0, 0.2492], ["F", "8h", 0.2527, 0.2527, 0]], "relaxed_in": "r²SCAN", "starting_structure": "a calculated one from the Open Quantum Materials Database"}, "values": {"electron_mass_mₑ": "over 50", "electron_masses_by_direction_mₑ": {"in the ab plane": "over 50", "along c": "over 50"}, "electron_density_of_states_mass_mₑ": 34, "effective_density_of_conduction_states_at_300_K_per_cm3": 4.9e+21, "distance_to_the_next_conduction_band_of_its_spin_eV": 1.51, "hole_mass_mₑ": 8.7, "hole_masses_by_direction_mₑ": {"in the ab plane": 12, "along c": 5.7}, "hole_density_of_states_mass_mₑ": 9.2, "effective_density_of_valence_states_at_300_K_per_cm3": 7e+20, "distance_to_the_next_valence_band_of_its_spin_eV": 0.0}, "ground_state": {"method": "r²SCAN", "program": "dft", "energy_above_hull_meV_per_atom": 0, "magnetic_order": "antiferromagnetic"}, "notes_on_the_results": {"notes": ["Electrons: 210 mₑ in the ab plane and 6800 along c, with a harmonic mean of 310. Their density-of-states mass, with all bands and valleys, is 33.7 mₑ. At the edge's own wavevector, the next band of its spin lies 1.73 eV higher. Among the states within 0.1 eV of the edge, that vertical distance falls to about 1.51 eV.", "The gap of these bands, 0.78 eV, is well under HSE06's, 2.63, so their edges may be other states than the real ones, or have other shapes.", "The magnetic cell is twice as large as the crystal's primitive cell. That folds the bands, so the next band can be the same one, brought from another wavevector.", "The remaining notes are on the crystal's structure and ground state.", "The crystal's relaxation began in space group I4/m with 10 atoms in the primitive cell, and ended within 0.03 Å of the higher symmetry of space group I4/mmm.", "Without a U, the gap in r²SCAN of a compound with moments on an open d shell can be several times too narrow.", "The ground state leaves out spin–orbit coupling, which is strong on Ru, and can change or remove the moments, and with them the order and any gap."], "on_the_method": {"known_error": "We have no test on magnets or on bands as narrow as its electrons' and holes', whose masses depend strongly on the functional, and whose real carriers often hop as small polarons."}}, "run_times": {"this_property": ["r²SCAN single point with band energies, 5 runs (20 atoms, 216 k-points, spin-polarised): from 10 s (bands at 2 k-points) to 36 s (bands at 320 k-points) on 16 vCPUs (AMD EPYC), summing to 1.8 min.", "BoltzTraP2, band interpolation and Boltzmann transport (20 atoms, 10 bands, 237 irreducible k-points): 5 s on 4 vCPUs (AMD EPYC).", "Together these used 30 vCPU-minutes."]}}